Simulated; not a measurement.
{"formula": "Gd2MoO6", "space_group": "I-42m", "property": "effective masses", "method": {"name": "r²SCAN without spin–orbit coupling or phonons, as the bare bands' conductivity masses, averaged over each edge's carriers at 300 K", "program": "The DFT code and BoltzTraP2 26.3.1"}, "notes": ["A carrier's mass is the harmonic mean over directions.", "The distance to the next band is the least at one k-point, among the states within 0.1 eV of the edge.", "Spin–orbit coupling on its heavy atoms can change the masses markedly.", "The moments are held in their order, which a real crystal may have lost at 300 K. Another order, even of nearly the same energy, can halve or double a heavy mass.", "Values are capped at 50 mₑ. A heavier mass is only rough, and the interpolation's noise can make it far too light.", "Coordinates of k are in the reciprocal axes of the conventional cell.", "The remaining notes are on the crystal's structure and ground state.", "In a wide-gap oxide of Ti, V, Nb, Ta, Mo or W, the gap in r²SCAN is typically 0 to 15% below the measured edge of absorption, by our tests.", "r²SCAN can choose the wrong magnetic order, or give one to a crystal that really has none."], "caution": "Some of these results are doubtful; see the notes after them.", "structure": {"cell": {"a": 4.127, "c": 15.593}, "sites": [["Gd", "4e", 0, 0, 0.317], ["Mo", "2a", 0, 0, 0], ["O", "4d", 0, 0.5, 0.25], ["O", "8i", 0.2393, 0.2393, 0.0692]], "relaxed_in": "r²SCAN", "starting_structure": "a calculated one from the Alexandria database"}, "values": {"electron_mass_mₑ": 3.5, "electron_masses_by_direction_mₑ": {"in the ab plane": 2.4, "along c": "over 50"}, "electron_density_of_states_mass_mₑ": 8.5, "effective_density_of_conduction_states_at_300_K_per_cm3": 6.2e+20, "conduction_bottom_at": "zone-boundary point k = (0.5, 0, 0.5)", "distance_to_the_next_conduction_band_of_its_spin_eV": 0.52, "hole_mass_mₑ": 2.7, "hole_masses_by_direction_mₑ": {"in the ab plane": 1.8, "along c": 45}, "hole_density_of_states_mass_mₑ": 9.0, "effective_density_of_valence_states_at_300_K_per_cm3": 6.7e+20, "valence_top_at": "near k = (0.23, 0.23, 0)", "distance_to_the_next_valence_band_of_its_spin_eV": 0.02}, "ground_state": {"method": "r²SCAN", "program": "dft", "energy_above_hull_meV_per_atom": 77, "magnetic_order": "antiferromagnetic"}, "notes_on_the_results": {"notes": ["Electrons, whose edge lies at the zone-boundary point k = (0.5, 0, 0.5): 2.38 mₑ in the ab plane and 150 along c, with a harmonic mean of 3.55. Their density-of-states mass, with all bands and valleys, is 8.51 mₑ. At the edge's own wavevector, the next band of its spin lies 0.83 eV higher. Among the states within 0.1 eV of the edge, that vertical distance falls to about 0.52 eV.", "The remaining notes are on the crystal's structure and ground state.", "The crystal lies 77 meV per atom above another structure of this formula, one from the Materials Project in space group C2/c."], "on_the_method": {"known_error": "We have no test on magnets or on bands as narrow as its electrons', whose masses depend strongly on the functional, and whose real carriers often hop as small polarons."}}, "run_times": {"this_property": ["r²SCAN single point with band energies, 5 runs (9 atoms, 400 k-points, spin-polarised): from 17 s (bands at 79 k-points) to 35 s (bands at 320 k-points) on 16 vCPUs (AMD EPYC), summing to 2.2 min.", "r²SCAN single point with band energies (9 atoms, 400 k-points, bands at 2 k-points, spin-polarised): 43 s on 4 vCPUs (AMD EPYC).", "BoltzTraP2, band interpolation and Boltzmann transport (9 atoms, 12 bands, 580 irreducible k-points): 14 s on 4 vCPUs (Intel Xeon).", "Together these used 39 vCPU-minutes."]}}